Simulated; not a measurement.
{"formula": "SrHfN2", "space_group": "R-3m", "property": "point defect", "of": {"defect": "La on Sr's site"}, "method": {"name": "r²SCAN supercell at one k-point, searched from several starting structures in PBEsol, corrected for its size, and set against HSE06's band edges", "program": "VASP 6.6.1, with our DFT code for the band edges and the permittivity, and pydefect 0.10.1 for the correction", "known_error": "Twenty donors' levels were 0.15 eV from measured ones on average, but the seven deeper than 0.1 eV were 0.4 off and the worst 1.4; formation energies were 0.5 eV off for Schottky and Frenkel pairs, nearly all in halides, and a like calculation of neutral oxygen vacancies was 0.8 eV off."}, "notes": ["Charges from +1 to −1 were calculated, in a supercell of 64 atoms whose images lie 9.7 Å apart. There, at one mean-value k-point, away from Γ, VASP relaxed nine defect structures with PBEsol, and then, with r²SCAN, the best at each charge that the defect held. A relaxation stops, often at its first step in the second functional, once it is predicted to gain under 4 meV more in the first or 8 meV in the second, and that gain is counted. One that runs out of steps may have up to 50 meV left. The size correction (after Kumagai and Oba) uses a static permittivity of 39 to 143 by axis.", "N₂ is taken as no richer than at 1000 K and 1 bar, and all else is at 0 K.", "Only the nearest neighbours are listed, so longer bonds may be left out.", "The remaining notes are on the crystal's structure and ground state.", "A real form can lie above another if it is made at high pressure or temperature. DFT can also misrank two forms, as r²SCAN puts rutile above anatase, and hcp Co above bcc."], "caution": "Some of these results are doubtful; see the notes after them.", "structure": {"cell": {"a": 3.341, "c": 17.712}, "sites": [["Sr", "3a", 0, 0, 0], ["Hf", "3b", 0, 0, 0.5], ["N", "6c", 0, 0, 0.2328]], "relaxed_in": "r²SCAN", "starting_structure": "a calculated one from the Materials Project"}, "values": {"host_band_gap_eV": 1.19, "stable_charges": [1, 0], "transition_levels": [{"charges": "+1/0", "above_valence_band_eV": 1.19, "below_conduction_band_eV": 0.0, "kind": "shallow donor"}], "formation_energy_with_fermi_level_at_valence_band_top_eV": {"+1": -1.45, "0": -0.26}, "formation_energy_with_fermi_level_in_mid_gap_eV": -0.85, "growth_for_these_energies": {"favours_the_defect": "most", "chemical_potentials_from_elements_at_0_K_eV": {"La": -1.2, "Sr": -0.49}, "in_equilibrium_with": ["solid LaHfN₂ from Alexandria"]}}, "ground_state": {"method": "r²SCAN", "program": "our DFT code", "energy_above_hull_meV_per_atom": 17, "magnetic_order": "none"}, "notes_on_the_results": {"notes": ["Its formation energy is below zero at every Fermi level, so either the crystal takes up this defect in bulk, or a competing phase that would limit it isn't listed.", "Aligned by the mean electrostatic potential, HSE06's valence-band top lies 0.45 eV below r²SCAN's, and its conduction-band bottom 0.09 eV above r²SCAN's, whose gap is 0.65 eV with the supercell's settings. These values leave out spin–orbit coupling, which narrows the ground state's gap by 0.04 eV. Unless it is said below, a deep level stays put while those edges move, so its depth changes by that edge's shift.", "The level (+1/0) is shallow: no deeper state of its electron was found by a search that began in PBEsol, and a hydrogen-like model with a calculated band mass of 0.29 free-electron masses binds it by under 0.01 eV.", "At a charge of +1, it has 6 N at 2.54 to 2.59 Å, where Sr had 6 N at 2.63 Å.", "Where La has a partly filled d or f shell, its levels are less sure, since r²SCAN misplaces such a shell. At a charge of −1 the extra electrons spread widely from each of the search's usual starting structures that settled in PBEsol, whose conduction band lies too low. So three distorted starting structures were relaxed again at a k-point where that band lies 1.23 eV higher. None gave a settled structure with those electrons localised in the gap. A DX centre isn't ruled out.", "The remaining notes are on the crystal's structure and ground state.", "The crystal lies 17 meV per atom above another structure of this formula, one from the Materials Project in space group P4/nmm.", "At its size, the gap in r²SCAN is typically 20 to 40% too narrow, by our tests, and can be under half the real one."]}, "run_times": {"this_property": ["Our DFT code, r²SCAN single point (4 atoms, 196 k-points): 7 s on 4 vCPUs (Intel Xeon).", "Our DFT code, HSE06 single point (4 atoms, 256 k-points): 21 s on 16 vCPUs (AMD EPYC).", "Our DFT code, r²SCAN single point with band energies (4 atoms, 432 k-points, bands at 4 k-points): 10 s on 4 vCPUs (Intel Xeon).", "Our DFT code, r²SCAN DFPT Γ-point phonons, permittivity and Born charges with their ground state (4 atoms, 400 k-points, 1,350-point k-mesh for the density and further k-points of its own for the field's response): 3.5 min on 4 vCPUs (AMD EPYC).", "pydefect, finite-size charge corrections, 8 runs: 2 to 3 s each on 4 vCPUs, summing to 20 s.", "Its runs, timed or not, include those on the perfect crystal, and any on an element, but not those behind its hull of competing phases."]}}